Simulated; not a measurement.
{"formula": "Cu2ZnSiTe3S", "space_group": "Cm", "property": "point defect", "of": {"defect": "interstitial H"}, "method": {"name": "r²SCAN supercell at one k-point, searched from several starting structures in PBEsol, corrected for its size, and set against HSE06's band edges", "program": "VASP 6.6.1, with our DFT code for the band edges and the permittivity, and pydefect 0.10.1 for the correction", "known_error": "Hydrogen's levels were 0.07 eV from measured ones on average in eight semiconductors; formation energies were 0.5 eV off for Schottky and Frenkel pairs, nearly all in halides, and a like calculation of neutral oxygen vacancies was 0.8 eV off."}, "notes": ["Charges from +1 to −1 were calculated, in a supercell of 48 atoms whose images lie 10.8 Å apart. There, at one mean-value k-point, away from Γ, VASP relaxed twelve defect structures with PBEsol, and then, with r²SCAN, the best at each charge that the defect held. A relaxation stops, often at its first step in the second functional, once it is predicted to gain under 4 meV more in the first or 8 meV in the second, and that gain is counted. One that runs out of steps may have up to 50 meV left. The size correction (after Kumagai and Oba) uses a static permittivity of 11.8 to 12.3 by axis.", "H₂ is taken as no richer than at 1000 K and 1 bar, and all else is at 0 K. Steam and hydrogen's other gaseous compounds are counted only as solids at 0 K, so in a crystal that hydrogen reduces easily the true formation energy is higher.", "Only its likeliest places were calculated, so a lower one may have been missed. Only the nearest neighbours are listed, so longer bonds may be left out.", "The remaining notes are on the crystal's structure and ground state.", "r²SCAN puts Cu's and Ag's filled d levels too high, so such a compound's gap is typically 0.6 to 1.1 eV too narrow, and can close."], "structure": {"cell": {"a": 8.15, "b": 8.236, "c": 7.008, "beta": 124.71}, "sites": [["Cu", "4b", 0, 0.2234, 0], ["Zn", "2a", 0.4683, 0, 0.4627], ["Si", "2a", 0.0046, 0, 0.4626], ["Te", "2a", 0.6222, 0, 0.2084], ["Te", "4b", 0.12, 0.2422, 0.7334], ["S", "2a", 0.1074, 0, 0.2331]], "relaxed_in": "r²SCAN", "starting_structure": "a calculated one from the Open Quantum Materials Database"}, "values": {"host_band_gap_eV": 1.11, "stable_charges": [1, -1], "transition_levels": [{"charges": "+1/-1", "above_valence_band_eV": 0.32, "below_conduction_band_eV": 0.79}], "formation_energy_with_fermi_level_at_valence_band_top_eV": {"+1": 1.41, "-1": 2.04}, "formation_energy_with_fermi_level_in_mid_gap_eV": 1.49, "growth_for_these_energies": {"favours_the_defect": "most", "chemical_potentials_from_elements_at_0_K_eV": {"H": -0.71}, "in_equilibrium_with": ["H₂ gas at 1000 K and 1 bar"]}}, "ground_state": {"method": "r²SCAN", "program": "our DFT code", "energy_above_hull_meV_per_atom": 48, "magnetic_order": "none"}, "notes_on_the_results": {"notes": ["Aligned by the mean electrostatic potential, HSE06's valence-band top lies 0.45 eV below r²SCAN's, and its conduction-band bottom 0.09 eV above r²SCAN's, whose gap is 0.56 eV with the supercell's settings. These values leave out spin–orbit coupling, which narrows the ground state's gap by 0.06 eV. Unless it is said below, a deep level stays put while those edges move, so its depth changes by that edge's shift.", "The level (+1/−1) takes more than one electron at once (negative U), and there the charge 0 lies 0.28 eV higher by a hydrogen-like estimate.", "At a charge of +1, it has 1 Cu at 1.62 Å and 1 Te at 1.82 Å. At a charge of −1, it has 1 Si at 1.51 Å."]}, "run_times": {"this_property": ["Our DFT code, r²SCAN single point (8 atoms, 60 k-points): 8 s on 4 vCPUs (Intel Xeon 6975P-C).", "Our DFT code, HSE06 single point with band energies (8 atoms, 75 k-points, bands at 3 k-points): 1.8 min on 16 vCPUs (AMD EPYC).", "Our DFT code, r²SCAN single point with band energies (8 atoms, 100 k-points, bands at 4 k-points): 17 s on 4 vCPUs (Intel Xeon Platinum 8488C).", "Our DFT code, r²SCAN DFPT Γ-point phonons, permittivity and Born charges with their ground state (8 atoms, 200 k-points, further k-points of its own for the field's response): 2.2 min on 16 vCPUs (AMD EPYC).", "pydefect, finite-size charge corrections, 12 runs: 2 to 3 s each on 4 vCPUs, summing to 26 s.", "Its runs, timed or not, include those on the perfect crystal, and any on an element, but not those behind its hull of competing phases."]}}